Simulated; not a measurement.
{"material": "amorphous SiO₂/largely crystalline HfO₂ with an oxide layer of 75% Ac and 25% Pb", "family": "dipole layers between amorphous silica and largely crystalline hafnia", "design": {"dopant": "Pb", "codopant": "Ac", "share": 75}, "added_cations_1e14_per_cm2": {"Ac": 5.44, "Pb": 1.81}, "method": "Learned potentials made this structure. NEP89 quenched the two films, and PET-MAD relaxed them, and then, with every mass set to 25 u, melted the middle of the stack at 5000 K, held it at 3200 K for 4.5 ps, cooled it to 1400 K in 9 ps and then to 100 K, and relaxed it. r²SCAN at 500 eV (PAW, Γ point, dipole correction) then relaxed it for up to 12 steps, towards 0.12 eV/Å. Atoms tagged 0 stayed where the potentials put them, and those tagged 2 moved as one body. The undoped stacks' and crystalline oxides' values were calculated beforehand in the DFT code, with the same PAW files. A threshold shift is the vacuum step of a blank, which is the same stack with a layer of HfO₂, less this stack's.", "check_against_measurements": "This method missed its check: for six elements, differences between mean shifts were 0.32 V off, where 0.25 was allowed and predicting no change gives 0.44. That supports a large change's direction, and not its size. The other quantities are unchecked. No measured shift was compared for Ac. No measured shift was compared for Pb.", "limits": "There is no silicon channel, gate metal or fixed charge, and the layer was put at the interface by hand. The potentials have no explicit long-range electrostatics. PET-MAD's energies favour large dipoles more than r²SCAN's do, so it probably exaggerates differences between layers. The slab's free faces can set its gap. The melt's height is fixed by an assumed volume for each oxide, which the added thickness mostly repeats.", "note": "This is one small glass. Its step scatters from glass to glass by 0.6 to 1.2 V, depending on the layer, so only the mean of many is a prediction. A state's shares are as the DFT code divides it among the atoms, and another division would give other shares.", "zero_of_the_shifts": "The blank only adds HfO₂ to HfO₂, which should shift nothing, yet its vacuum step lies 0.26 ± 0.05 V from that of the stack with no layer, for an unknown cause. So the zero of these shifts is unsure by about that much, and those from the blank were mostly more negative than the measured ones.", "threshold_shift_of_all_cells_V": {"mean": -0.815, "standard_error": 0.072, "cells": 127, "mean_from_the_stack_with_no_layer": -0.549}, "r2SCAN": {"vacuum_step_hafnia_less_silica_eV": 0.268, "slab_gap_eV": 3.323, "highest_filled_state_shares": {"O": 0.91, "Si": 0.0, "Hf": 0.04, "Ac": 0.02, "Pb": 0.04}, "lowest_empty_state_shares": {"O": 0.4, "Si": 0.02, "Hf": 0.03, "Ac": 0.08, "Pb": 0.47}, "threshold_shift_V": -1.439, "largest_force_left_eV_per_angstrom": 0.358, "dopants": {"Ac": {"effective_coordination_number": 5.71, "oxygen_bond_angstrom": 2.524, "share_of_its_oxygens_on_Si": 0.33, "share_of_its_oxygens_on_Hf": 0.74}, "Pb": {"effective_coordination_number": 3.61, "oxygen_bond_angstrom": 2.385, "share_of_its_oxygens_on_Si": 0.33, "share_of_its_oxygens_on_Hf": 0.67}}, "Si_O_Si_bridges": 43, "oxygens_on_one_Si": 10, "O_O_bonds": 0}, "structure_from_the_learned_potentials": {"cell_angstrom": [10.5, 10.5, 30.0], "elements": "O O O O O Si Si O O O O O O O Si O O Si O O O Si Si Si Si O O Si O O O Si O Si O O O O O O O Si O O O Si O Si O O Si Si O O Si O Si O O Si Si O O O Si O Si O O Si O Si Hf Hf Hf Hf Hf O O O O Hf O O Hf O Hf Hf Hf O O O O Hf O Hf O O O O O O O O O O O O O O O Hf Hf O Hf O Hf O O O Hf O Hf O O O O Hf O Hf O Hf Hf Hf O O O O O O O O O Hf O O O O Ac O O O Pb Ac Pb O O Ac Ac O Ac O Ac", "tags": "1110111100111110000111101000101100000110110110000100000100101100011000012121212121222121221112221112222122112112122122121111221111112122122122111111111111111111111", "positions_angstrom": [[0.165, 9.113, 12.754], [2.278, 4.528, 10.098], [1.302, 2.231, 10.614], [6.349, 4.383, 5.87], [6.31, 6.482, 9.49], [2.71, 6.964, 11.995], [10.328, 7.996, 11.681], [2.768, 5.94, 13.233], [3.03, 7.819, 6.223], [0.044, 4.913, 8.601], [10.143, 0.403, 9.953], [6.155, 9.712, 14.42], [4.818, 9.519, 10.652], [6.042, 1.74, 13.913], [3.601, 9.752, 11.689], [4.617, 9.996, 6.391], [5.6, 1.878, 5.877], [1.66, 4.864, 8.657], [2.139, 3.711, 7.625], [10.483, 4.292, 12.426], [6.308, 7.765, 11.705], [2.621, 3.133, 10.895], [2.585, 9.871, 8.995], [7.954, 4.515, 6.135], [5.509, 6.495, 10.96], [3.749, 8.804, 8.572], [10.024, 2.492, 7.556], [2.183, 3.877, 6.004], [3.983, 2.468, 10.206], [4.959, 3.397, 7.95], [10.315, 3.033, 14.604], [5.839, 0.291, 13.259], [3.728, 3.622, 5.574], [8.817, 10.15, 6.271], [9.662, 0.844, 5.539], [1.021, 2.878, 5.409], [1.15, 9.013, 8.569], [2.896, 3.373, 12.445], [5.981, 5.222, 11.814], [2.187, 6.271, 8.062], [9.12, 7.08, 12.322], [10.262, 1.789, 10.719], [5.723, 0.973, 8.349], [7.021, 8.964, 9.437], [2.431, 10.098, 10.616], [6.803, 7.678, 8.422], [1.872, 5.429, 5.595], [10.202, 9.527, 9.053], [5.679, 7.827, 7.253], [3.145, 8.452, 12.538], [5.149, 3.364, 6.322], [10.038, 2.383, 5.928], [9.385, 9.998, 7.772], [8.171, 4.303, 7.75], [5.798, 0.552, 6.767], [3.104, 0.863, 8.405], [9.48, 3.697, 8.498], [8.848, 3.365, 5.388], [9.673, 1.802, 12.226], [4.233, 8.568, 7.057], [6.36, 9.221, 10.902], [9.296, 3.007, 9.965], [7.244, 10.468, 6.387], [8.555, 5.945, 5.618], [9.135, 7.288, 6.337], [9.752, 8.399, 10.165], [4.394, 1.938, 8.72], [8.223, 7.359, 7.696], [0.26, 7.228, 6.515], [1.817, 6.752, 6.55], [8.934, 8.699, 5.536], [9.548, 3.139, 13.191], [1.059, 1.374, 24.175], [5.119, 4.692, 20.417], [3.653, 3.125, 23.09], [0.054, 8.44, 20.535], [8.902, 6.624, 23.067], [3.847, 3.231, 20.962], [2.537, 4.873, 22.795], [7.448, 9.808, 17.23], [7.782, 4.875, 22.783], [5.934, 4.684, 17.231], [5.024, 3.129, 24.564], [7.466, 10.119, 24.6], [6.318, 1.373, 24.187], [6.137, 0.031, 19.739], [3.654, 6.626, 23.088], [7.928, 3.254, 19.228], [8.9, 10.124, 23.066], [2.211, 3.122, 24.612], [6.725, 5.012, 19.111], [9.075, 10.059, 20.947], [9.673, 8.53, 18.723], [6.319, 4.874, 24.184], [10.268, 3.124, 24.542], [1.063, 4.872, 24.177], [3.554, 0.756, 16.109], [6.267, 2.864, 20.332], [1.872, 7.91, 20.053], [5.064, 1.381, 22.605], [5.064, 8.375, 22.604], [7.467, 6.625, 24.598], [2.209, 6.625, 24.604], [3.869, 10.15, 20.937], [7.783, 8.374, 22.78], [10.311, 1.378, 22.586], [4.251, 5.03, 18.482], [9.038, 3.168, 20.978], [10.311, 8.378, 22.587], [9.42, 4.518, 18.747], [3.973, 1.628, 18.553], [6.32, 8.372, 24.182], [1.357, 4.596, 14.005], [7.467, 3.126, 24.6], [1.063, 8.376, 24.175], [4.246, 6.581, 20.767], [3.652, 10.128, 23.087], [5.023, 10.128, 24.559], [9.399, 8.095, 15.587], [2.208, 10.125, 24.608], [10.349, 1.395, 20.48], [9.718, 6.592, 20.87], [4.786, 1.43, 20.401], [6.995, 8.081, 19.868], [10.27, 6.626, 24.542], [5.023, 6.626, 24.564], [1.045, 2.918, 20.357], [5.192, 8.565, 20.401], [7.237, 3.07, 17.307], [2.914, 6.663, 18.875], [2.569, 3.655, 15.23], [0.076, 4.672, 20.422], [8.9, 3.125, 23.067], [2.973, 2.427, 16.826], [2.535, 1.377, 22.792], [10.311, 4.873, 22.589], [8.929, 1.391, 18.915], [2.538, 8.378, 22.794], [5.061, 4.879, 22.604], [8.063, 3.774, 13.111], [10.267, 10.13, 24.541], [7.782, 1.374, 22.789], [1.365, 5.43, 19.08], [7.938, 9.653, 19.125], [1.926, 7.543, 17.358], [4.249, 8.336, 18.672], [4.253, 0.294, 12.744], [0.553, 5.979, 15.076], [5.959, 0.888, 16.498], [4.876, 3.3, 16.238], [1.194, 1.644, 17.333], [3.908, 6.643, 10.902], [0.965, 8.358, 14.743], [4.88, 3.835, 13.778], [9.694, 1.586, 16.551], [6.422, 5.869, 15.735], [1.0, 10.379, 20.045], [10.193, 6.504, 17.399], [8.405, 5.18, 11.25], [1.196, 7.062, 11.383], [7.523, 7.71, 14.479], [6.844, 10.347, 11.967], [2.425, 9.892, 18.259]]}, "structure_after_r2SCAN": {"cell_angstrom": [10.5, 10.5, 30.0], "elements": "O O O O O Si Si O O O O O O O Si O O Si O O O Si Si Si Si O O Si O O O Si O Si O O O O O O O Si O O O Si O Si O O Si Si O O Si O Si O O Si Si O O O Si O Si O O Si O Si Hf Hf Hf Hf Hf O O O O Hf O O Hf O Hf Hf Hf O O O O Hf O Hf O O O O O O O O O O O O O O O Hf Hf O Hf O Hf O O O Hf O Hf O O O O Hf O Hf O Hf Hf Hf O O O O O O O O O Hf O O O O Ac O O O Pb Ac Pb O O Ac Ac O Ac O Ac", "tags": "1110111100111110000111101000101100000110110110000100000100101100011000012121212121222121221112221112222122112112122122121111221111112122122122111111111111111111111", "positions_angstrom": [[0.484, 9.241, 12.537], [2.282, 4.503, 10.089], [1.267, 2.212, 10.401], [6.349, 4.383, 5.87], [6.372, 6.367, 9.302], [2.834, 6.839, 11.644], [10.499, 8.048, 11.622], [3.06, 5.742, 12.78], [3.03, 7.819, 6.223], [0.044, 4.913, 8.601], [10.078, 0.397, 9.955], [6.227, 9.826, 14.652], [4.967, 9.61, 10.578], [6.266, 1.689, 13.618], [3.722, 9.714, 11.594], [4.617, 9.996, 6.391], [5.6, 1.878, 5.877], [1.66, 4.864, 8.657], [2.139, 3.711, 7.625], [10.57, 4.396, 12.303], [6.263, 7.523, 11.547], [2.56, 3.069, 10.849], [2.59, 9.89, 8.966], [7.954, 4.515, 6.135], [5.506, 6.292, 10.708], [3.749, 8.804, 8.572], [10.024, 2.492, 7.556], [2.183, 3.877, 6.004], [3.96, 2.438, 10.19], [4.959, 3.397, 7.95], [10.59, 3.205, 14.501], [5.904, 0.171, 13.334], [3.728, 3.622, 5.574], [8.817, 10.15, 6.271], [9.662, 0.844, 5.539], [1.021, 2.878, 5.409], [1.15, 9.013, 8.569], [2.744, 3.171, 12.42], [5.943, 4.981, 11.494], [2.187, 6.271, 8.062], [9.292, 7.258, 12.386], [10.242, 1.803, 10.688], [5.723, 0.973, 8.349], [7.089, 8.898, 9.464], [2.533, 10.147, 10.576], [6.803, 7.678, 8.422], [1.872, 5.429, 5.595], [10.202, 9.527, 9.053], [5.679, 7.827, 7.253], [3.349, 8.282, 12.231], [5.149, 3.364, 6.322], [10.038, 2.383, 5.928], [9.385, 9.998, 7.772], [8.171, 4.303, 7.75], [5.798, 0.552, 6.767], [3.102, 0.87, 8.333], [9.48, 3.697, 8.498], [8.848, 3.365, 5.388], [9.809, 1.855, 12.237], [4.233, 8.568, 7.057], [6.411, 9.042, 10.945], [9.261, 3.017, 9.958], [7.244, 10.468, 6.387], [8.555, 5.945, 5.618], [9.135, 7.288, 6.337], [9.791, 8.375, 10.13], [4.388, 1.932, 8.71], [8.223, 7.359, 7.696], [0.26, 7.228, 6.515], [1.817, 6.752, 6.55], [8.934, 8.699, 5.536], [9.708, 3.252, 13.142], [2.227, 1.857, 23.646], [6.229, 5.165, 19.922], [4.822, 3.607, 22.561], [1.142, 8.962, 20.031], [10.07, 7.107, 22.537], [4.972, 3.707, 20.452], [3.705, 5.355, 22.265], [8.575, 10.417, 16.609], [8.95, 5.358, 22.253], [6.918, 5.109, 16.741], [6.192, 3.611, 24.034], [8.634, 10.601, 24.071], [7.486, 1.855, 23.657], [7.228, 0.702, 18.939], [4.822, 7.108, 22.558], [8.976, 3.681, 18.698], [10.068, 10.606, 22.536], [3.379, 3.604, 24.082], [7.784, 5.448, 18.594], [10.173, 10.595, 20.409], [10.823, 9.219, 18.202], [7.487, 5.356, 23.654], [11.437, 3.606, 24.012], [2.231, 5.354, 23.648], [4.104, 1.44, 15.812], [7.4, 3.365, 19.933], [2.908, 8.309, 19.476], [6.232, 1.863, 22.075], [6.232, 8.857, 22.074], [8.636, 7.107, 24.068], [3.377, 7.107, 24.074], [5.092, 10.595, 20.417], [8.951, 8.856, 22.25], [11.479, 1.86, 22.056], [5.286, 5.468, 18.047], [10.167, 3.589, 20.432], [11.48, 8.861, 22.058], [10.478, 4.908, 18.254], [4.964, 2.133, 18.162], [7.488, 8.854, 23.652], [1.594, 4.692, 13.828], [8.635, 3.608, 24.07], [2.231, 8.858, 23.645], [5.356, 7.076, 20.269], [4.82, 10.61, 22.557], [6.191, 10.61, 24.029], [10.472, 8.761, 15.483], [3.376, 10.607, 24.078], [11.584, 1.903, 19.846], [10.803, 7.08, 20.296], [5.939, 1.918, 19.929], [8.08, 8.678, 19.328], [11.438, 7.108, 24.012], [6.191, 7.108, 24.034], [2.219, 3.462, 20.034], [6.24, 8.962, 19.857], [8.076, 3.43, 16.862], [3.949, 7.084, 18.291], [2.895, 4.012, 15.166], [1.152, 5.125, 19.918], [10.068, 3.608, 22.538], [3.654, 3.027, 16.773], [3.704, 1.859, 22.262], [11.479, 5.355, 22.06], [9.963, 1.816, 18.364], [3.706, 8.86, 22.264], [6.23, 5.361, 22.075], [8.202, 3.816, 13.112], [11.435, 10.612, 24.011], [8.95, 1.856, 22.259], [2.447, 5.799, 18.531], [9.025, 10.251, 18.583], [2.963, 7.921, 16.789], [5.31, 8.763, 18.125], [4.322, 0.124, 12.792], [1.114, 6.362, 14.668], [6.661, 1.398, 16.305], [5.56, 3.882, 15.818], [2.04, 2.071, 17.598], [3.946, 6.573, 10.457], [1.834, 8.735, 14.403], [4.983, 3.698, 13.454], [10.784, 1.393, 16.195], [7.662, 6.49, 15.638], [2.22, 10.798, 19.816], [11.11, 6.966, 17.051], [8.47, 5.357, 11.34], [1.28, 7.04, 11.199], [8.382, 8.515, 14.59], [6.94, 9.985, 12.148], [3.414, 10.299, 17.807]]}, "run_times": ["melt and quench of 2 cells with the learned potential PET-MAD, 64 runs (163 atoms): 2,033 to 6,212 s each on 4 vCPUs (AMD EPYC, Intel Xeon).", "r²SCAN relaxation, 128 runs (163 atoms): 341 to 1,994 s each on 16 vCPUs (AMD EPYC, Intel Xeon).", "HSE06 single point, 4 runs (163 atoms): 802 to 1,280 s each on 16 vCPUs (AMD EPYC, Intel Xeon)."]}